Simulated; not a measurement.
{"formula": "Zn3P2", "space_group": "P4_2/nmc", "property": "relaxed structure and ground state", "method": {"name": "r²SCAN+rVV10", "program": "dft", "in_general": "The crystal is relaxed with density functional theory in a plane-wave PAW code, using r²SCAN+rVV10, with spin. That is r²SCAN, a meta-GGA functional, with the nonlocal rVV10 term for dispersion forces. DFT starts from a learned potential's guess (PET-MAD or PET-OMat) where that lies near the starting structure, and from the starting structure too where the guess goes far. A few collinear magnetic orders are tried wherever a moment survives, and the relaxation keeps the starting symmetry unless such an order lowers it. All this is at 0 K, for perfectly ordered crystals, without zero-point energy, spin–orbit coupling or a Hubbard U."}, "structure": {"origin_choice": 2, "cell": {"a": 7.998, "c": 11.288}, "sites": [["Zn", "8g", 0.25, 0.032, 0.1347], ["Zn", "8g", 0.25, 0.5029, 0.3963], ["Zn", "8g", 0.25, 0.5322, 0.8575], ["P", "4c", 0.75, 0.25, 0.0029], ["P", "4d", 0.25, 0.25, 0.4957], ["P", "8f", 0.0035, 0.9965, 0.25]], "relaxed_in": "r²SCAN+rVV10", "starting_structure": "a measured one from the Crystallography Open Database", "before_relaxation": {"space_group": "P4_2/nmc", "origin_choice": 2, "cell": {"a": 8.078, "c": 11.397}, "sites": [["Zn", "8g", 0.25, 0.0325, 0.1334], ["Zn", "8g", 0.25, 0.5033, 0.3962], ["Zn", "8g", 0.25, 0.5324, 0.8568], ["P", "4c", 0.75, 0.25, 0.0029], ["P", "4d", 0.25, 0.25, 0.4943], ["P", "8f", 0.0043, 0.9957, 0.25]]}}, "values": {"volume_Å3_per_atom": 18.05, "density_g_per_cm3": 4.75, "formation_energy_eV_per_atom": -0.256, "cohesive_energy_eV_per_atom": 2.68, "band_gap_eV": 0.67, "least_direct_gap_eV": 0.67, "magnetic_order": "none"}, "measured": ["Measured at an unlisted temperature: a = 8.078 Å and c = 11.397 Å (Zhurnal Strukturnoi Khimii 45, 889, 2004; COD 1539991). The relaxed volume is 2.9% smaller. In the measured cell, the relaxed fractional coordinates put every atom within 0.02 Å of its measured place."], "notes_on_the_results": {"notes": ["Relaxed Zn₃P₂: space group P4_2/nmc, 40 atoms in the primitive cell, 18.05 Å³ per atom, 4.75 g/cm³", "Neighbours: Zn1 has 4 P (1 at 2.35, 2 at 2.38 and 1 at 2.74 Å) and 3 Zn (1 at 2.97 and 2 at 3.02 Å) [ZnP₄ tetrahedron, uneven bonds, angles 102 to 117°]. Zn2 has 4 P (2 at 2.31 and 2 at 2.57 Å) and 5 Zn (1 at 2.97, 2 at 3.02 and 2 at 3.06 Å) [ZnP₄ tetrahedron, uneven bonds, angles 100 to 120°]. Zn3 has 4 P (1 at 2.35, 2 at 2.38 and 1 at 2.74 Å) [ZnP₄ tetrahedron, uneven bonds, angles 101 to 117°]. P1 has 6 Zn (2 at 2.31, 2 at 2.35 and 2 at 2.74 Å). P2 has 6 Zn (2 at 2.31, 2 at 2.35 and 2 at 2.74 Å). P3 has 6 Zn (4 at 2.38 and 2 at 2.57 Å).", "Formation energy: −0.256 eV per atom, from hcp Zn (space group P6_3/mmc) and black P (space group Cmce; measured enthalpies usually start from red P or else from white P, which lies higher).", "Cohesive energy: 2.68 eV per atom, from free atoms. The elements' own are Zn 1.68, P 3.55.", "Magnetism: no moments survive from a start with parallel spins.", "Band gap (r²SCAN+rVV10): 0.67 eV, direct, at Γ."]}, "run_times": {"this_calculation": ["The learned potential PET-MAD, first guess at the structure, which DFT may not use (40 atoms): 10 s on 4 vCPUs (AMD EPYC).", "r²SCAN+rVV10 single point, 2 runs (40 atoms): 19 s (64 k-points) and 25 s (18 k-points, spin-polarised) on 16 vCPUs (AMD EPYC).", "r²SCAN+rVV10 relaxation (40 atoms, 36 k-points, 5 steps): 86 s on 16 vCPUs (AMD EPYC).", "r²SCAN+rVV10 single point with band energies, 2 runs (40 atoms, 36 k-points): 19 s (bands at 4 k-points) and 44 s (bands at 42 k-points) on 16 vCPUs (AMD EPYC).", "Together these used 52 vCPU-minutes."]}}